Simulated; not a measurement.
{"formula": "Eu2TeBr2", "space_group": "R-3m", "property": "magnetic ground state among collinear orders", "method": {"name": "r²SCAN+rVV10", "program": "dft", "known_error": "On compounds whose moments are Eu's in our tests, it told rightly whether a magnet has a net moment or is an antiferromagnet in 40 of 65, gave a net moment to 25 of the 51 antiferromagnets, and gave moments to all 6 that have no magnetic order. Its competing phases and elements may have used any of our builds. Put on one zero, their energies agreed within 0.13 meV per atom in nine of ten, but about one magnetic run in fifty ended in another state."}, "notes": ["The moments are spins alone, and a site's is that within a sphere whose radius is about 0.4 of its atom's shortest bond.", "The values with spin–orbit coupling rest on a further run, with no atom moved and the spins started along c. All the others leave it out.", "r²SCAN can make the volume of a compound of divalent Eu 5% too small.", "r²SCAN puts europium's filled 4f states too high, so the real gap may be much wider than r²SCAN's.", "The ground state's two gaps alone don't show whether spin–orbit coupling has inverted the bands.", "With spin–orbit coupling a gap in r²SCAN+rVV10 is usually too narrow, unless the bands are inverted, so it needn't be nearer the real one than the gap without."], "caution": "Some of these results are doubtful; see the notes after them.", "values": {"magnetic_order": "ferromagnetic", "kind_of_order_is_decided_in_this_method": false, "net_moment_μB_per_formula_unit": 14.0, "magnetisation_T": 0.93, "site_moments_μB": {"Eu": 6.88, "Te": -0.06, "Br": -0.03}, "with_spin_orbit": {"sizes_of_spin_moments_μB": {"Eu": 6.85}, "net_spin_moment_μB_per_formula_unit": 13.96}, "without_it_on_the_same_k_points": {"sizes_of_spin_moments_μB": {"Eu": 6.88}, "net_spin_moment_μB_per_formula_unit": 14.0}, "list_of_orders": [{"order": "parallel spins", "energy_meV_per_magnetic_atom": 0}, {"order": "spins opposed in none of the Eu–Eu pairs at 4.53 Å, none at 4.67 Å, all at 6.01 Å and none at 6.51 Å", "energy_meV_per_magnetic_atom": 0.1}, {"order": "spins opposed in none of the Eu–Eu pairs at 4.53 Å, all at 4.67 Å, none at 6.01 Å and all at 6.51 Å", "energy_meV_per_magnetic_atom": 1.6}, {"order": "spins opposed in none of the Eu–Eu pairs at 4.53 Å, all at 4.67 Å, all at 6.01 Å and all at 6.51 Å", "energy_meV_per_magnetic_atom": 1.7}]}, "structure": {"cell": {"a": 4.531, "c": 29.632}, "sites": [["Eu", "6c", 0, 0, 0.3987], ["Te", "3a", 0, 0, 0], ["Br", "6c", 0, 0, 0.2168]], "relaxed_in": "r²SCAN+rVV10", "starting_structure": "a calculated one from the Alexandria database"}, "ground_state": {"method": "r²SCAN+rVV10", "program": "dft", "energy_above_hull_meV_per_atom": 47}, "notes_on_the_results": {"notes": ["By their coarse meshes of k-points, the list's energies can be several meV off.", "The magnetic order is undecided, since the lowest states are too close to rank with confidence. One of them has opposed spins and no net moment, and the values are for another. The pairs that Te bridges at over 140° are Eu–Te–Eu at 6.51 Å (180°).", "This is the lowest state found from 14 collinear starts. The list's distances and energies, per Eu, are from rougher runs with fewer k-points, on the structure relaxed from parallel spins. With the full k-points, and relaxed only where that promised a gain, the best other state lies 0.1 meV per Eu higher. The gap depends on the order: in r²SCAN+rVV10 and on the same k-points, another state, with opposed spins and no net moment, has a gap that is 0.07 eV wider. In the rougher runs, an opposed order at +1.7 meV per Eu has a gap in r²SCAN+rVV10 that is 0.24 eV wider than parallel spins'. The list leaves out further states, from +3.7 up."]}}